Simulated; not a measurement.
{"material": "amorphous SiO₂/largely crystalline HfO₂ with an oxide layer of 75% Ge and 25% Ti", "family": "dipole layers between amorphous silica and largely crystalline hafnia", "design": {"dopant": "Ge", "codopant": "Ti", "share": 25}, "added_cations_1e14_per_cm2": {"Ge": 5.44, "Ti": 1.81}, "method": "Learned potentials made this structure. NEP89 quenched the two films, and PET-MAD relaxed them, and then, with every mass set to 25 u, melted the middle of the stack at 5000 K, held it at 3200 K for 4.5 ps, cooled it to 1400 K in 9 ps and then to 100 K, and relaxed it. r²SCAN at 500 eV (PAW, Γ point, dipole correction) then relaxed it for up to 12 steps, towards 0.12 eV/Å. Atoms tagged 0 stayed where the potentials put them, and those tagged 2 moved as one body. The undoped stacks' and crystalline oxides' values were calculated beforehand in the DFT code, with the same PAW files. A threshold shift is the vacuum step of a blank, which is the same stack with a layer of HfO₂, less this stack's.", "check_against_measurements": "This method missed its check: for six elements, differences between mean shifts were 0.32 V off, where 0.25 was allowed and predicting no change gives 0.44. That supports a large change's direction, and not its size. The other quantities are unchecked. No measured shift was compared for Ge. Measured with Ti alone, in other stacks: about +0.25 V for 1 nm of its oxide (Maeng et al., Applied Physics Letters 96, 082905, 2010).", "limits": "There is no silicon channel, gate metal or fixed charge, and the layer was put at the interface by hand. The potentials have no explicit long-range electrostatics. PET-MAD's energies favour large dipoles more than r²SCAN's do, so it probably exaggerates differences between layers. The slab's free faces can set its gap. The melt's height is fixed by an assumed volume for each oxide, which the added thickness mostly repeats.", "note": "This is one small glass. Its step scatters from glass to glass by 0.6 to 1.2 V, depending on the layer, so only the mean of many is a prediction. A state's shares are as the DFT code divides it among the atoms, and another division would give other shares.", "zero_of_the_shifts": "The blank only adds HfO₂ to HfO₂, which should shift nothing, yet its vacuum step lies 0.26 ± 0.05 V from that of the stack with no layer, for an unknown cause. So the zero of these shifts is unsure by about that much, and those from the blank were mostly more negative than the measured ones. This layer's mean shift is negative from the blank and positive from the stack with no layer, so the calculation doesn't show which way it moves a threshold.", "threshold_shift_of_all_cells_V": {"mean": -0.03, "standard_error": 0.064, "cells": 124, "mean_from_the_stack_with_no_layer": 0.237}, "r2SCAN": {"vacuum_step_hafnia_less_silica_eV": -1.362, "slab_gap_eV": 3.117, "highest_filled_state_shares": {"O": 0.96, "Si": 0.0, "Hf": 0.04, "Ti": 0.0, "Ge": 0.0}, "lowest_empty_state_shares": {"O": 0.24, "Si": 0.01, "Hf": 0.0, "Ti": 0.72, "Ge": 0.03}, "threshold_shift_V": 0.26, "largest_force_left_eV_per_angstrom": 0.097, "dopants": {"Ge": {"effective_coordination_number": 4.02, "oxygen_bond_angstrom": 1.771, "share_of_its_oxygens_on_Si": 0.36, "share_of_its_oxygens_on_Hf": 0.5}, "Ti": {"effective_coordination_number": 3.97, "oxygen_bond_angstrom": 1.863, "share_of_its_oxygens_on_Si": 0.43, "share_of_its_oxygens_on_Hf": 0.14}}, "Si_O_Si_bridges": 41, "oxygens_on_one_Si": 14, "O_O_bonds": 0}, "structure_from_the_learned_potentials": {"cell_angstrom": [10.5, 10.5, 29.0], "elements": "O Si O Si O O Si Si O Si O Si O O O O Si O O O O Si Si O O O Si O O O O O Si O O O O Si O O O O Si O O Si Si Si O O O Si O O Si O O O O O O Si Si O O O O O Si Si Si Si O O O O O Hf O Hf O Hf O O O O Hf O O O Hf O O O Hf Hf O O O O O Hf O O O Hf O O O O O Hf Hf Hf Hf Hf Hf O O Hf O O O O Hf Hf O Hf O O Hf O Hf O O O O Hf Hf Hf O O O O Ti O O O O O O Ti O O Ge O Ge O O Ge O Ge O O Ge O O Ge", "tags": "110001111000001110101000011001101010100010010100000011001001111111111100121211121111221212211211111221221222122112122122212212122222111122121211111111111111111111111111", "positions_angstrom": [[1.022, 5.102, 17.632], [6.669, 2.475, 11.099], [5.775, 4.204, 5.489], [0.482, 7.724, 6.133], [7.397, 4.171, 7.499], [1.935, 8.859, 10.692], [5.559, 0.074, 10.451], [2.416, 3.497, 11.298], [6.487, 3.686, 12.141], [7.151, 4.893, 6.052], [1.87, 5.605, 8.368], [2.647, 4.184, 8.378], [4.549, 8.046, 6.391], [10.038, 4.964, 7.364], [6.904, 2.851, 9.558], [5.862, 5.82, 10.882], [5.761, 7.018, 9.84], [0.224, 9.252, 5.588], [7.203, 7.848, 9.862], [6.677, 8.81, 7.503], [5.354, 1.541, 11.118], [1.114, 0.074, 6.041], [10.056, 5.0, 5.733], [2.691, 8.866, 8.294], [0.391, 0.531, 7.409], [2.554, 1.961, 11.803], [2.594, 0.775, 12.869], [0.072, 7.45, 7.708], [1.223, 1.496, 5.26], [10.206, 5.849, 9.916], [10.306, 8.163, 12.217], [8.544, 4.627, 5.228], [3.273, 8.918, 9.779], [0.797, 4.043, 5.252], [3.67, 10.146, 12.484], [3.434, 2.932, 5.544], [6.782, 10.427, 9.414], [5.918, 7.465, 7.022], [4.088, 4.281, 7.643], [10.306, 6.548, 5.25], [3.31, 6.118, 14.681], [8.363, 1.619, 7.594], [0.286, 5.98, 8.389], [9.053, 3.618, 10.988], [2.669, 10.062, 6.094], [6.639, 5.288, 12.18], [9.507, 0.617, 8.216], [7.537, 9.067, 8.849], [5.611, 6.534, 8.314], [2.092, 7.518, 6.081], [8.942, 9.605, 8.321], [4.738, 3.371, 6.447], [7.866, 1.475, 11.548], [9.812, 1.24, 9.727], [7.131, 2.637, 7.984], [1.788, 3.089, 7.506], [0.118, 5.348, 12.632], [5.706, 2.26, 7.217], [6.842, 6.506, 6.085], [4.35, 3.981, 15.679], [4.116, 10.292, 9.801], [9.356, 1.99, 11.102], [8.236, 5.057, 15.978], [5.876, 5.802, 13.536], [3.175, 3.752, 9.887], [2.7, 4.535, 12.532], [6.05, 9.553, 11.635], [4.363, 7.784, 10.182], [1.31, 8.717, 12.167], [10.232, 4.735, 11.124], [1.808, 2.898, 5.869], [3.081, 8.616, 6.728], [1.267, 10.243, 12.876], [2.036, 8.982, 23.767], [2.667, 8.977, 15.603], [5.536, 8.98, 23.763], [7.058, 7.76, 18.927], [0.266, 1.102, 19.57], [8.967, 5.95, 17.182], [3.787, 2.582, 23.33], [1.689, 2.81, 19.954], [3.308, 1.765, 19.563], [6.275, 10.205, 17.926], [9.226, 3.792, 15.811], [3.789, 4.052, 21.939], [7.288, 4.051, 21.948], [5.612, 3.546, 17.527], [2.045, 6.539, 23.712], [2.062, 5.456, 20.129], [0.286, 4.055, 21.951], [7.286, 2.578, 23.334], [0.466, 1.135, 15.385], [5.622, 10.164, 20.156], [9.036, 6.538, 23.719], [3.84, 6.124, 19.513], [9.545, 2.035, 16.679], [4.228, 7.965, 18.809], [9.259, 5.221, 20.098], [5.36, 2.269, 19.256], [2.04, 3.73, 23.759], [7.29, 1.326, 21.748], [3.02, 2.494, 15.815], [3.794, 6.58, 21.753], [0.279, 1.329, 21.753], [0.005, 0.285, 17.729], [5.539, 5.169, 22.236], [0.284, 9.3, 21.954], [7.289, 6.578, 21.757], [8.402, 1.088, 15.177], [3.785, 9.3, 21.947], [9.034, 3.729, 23.767], [6.607, 0.566, 16.049], [0.491, 4.42, 19.393], [3.788, 7.831, 23.34], [0.861, 9.528, 16.337], [0.286, 7.834, 23.347], [9.036, 5.17, 22.243], [2.081, 0.208, 20.002], [5.538, 1.286, 23.699], [7.286, 7.83, 23.344], [3.785, 1.325, 21.748], [8.914, 0.404, 20.04], [7.288, 9.298, 21.949], [5.538, 6.536, 23.713], [9.841, 0.399, 13.95], [0.285, 2.582, 23.337], [5.552, 6.801, 15.996], [5.537, 10.414, 22.23], [0.288, 6.581, 21.762], [9.034, 8.981, 23.772], [2.035, 10.417, 22.236], [5.534, 3.728, 23.76], [7.464, 5.933, 19.532], [5.092, 1.817, 16.473], [7.165, 4.382, 18.418], [10.067, 2.749, 18.561], [2.034, 1.29, 23.704], [9.035, 10.418, 22.237], [7.018, 1.039, 19.43], [2.039, 5.171, 22.237], [5.594, 5.526, 20.197], [9.032, 1.287, 23.71], [0.544, 7.855, 17.306], [8.246, 6.282, 14.849], [9.144, 7.038, 13.214], [5.9, 0.555, 14.171], [2.273, 7.734, 13.02], [1.679, 3.741, 14.983], [10.159, 9.14, 14.871], [2.972, 1.249, 14.338], [4.132, 4.678, 18.207], [6.774, 7.693, 14.863], [4.978, 8.366, 14.009], [10.194, 1.64, 12.425], [0.191, 6.283, 16.679], [7.674, 1.731, 17.571], [3.281, 7.872, 14.437], [2.679, 1.787, 17.657], [8.162, 5.87, 12.15], [5.044, 5.416, 15.058], [7.841, 8.227, 13.354], [5.715, 8.844, 18.91], [0.914, 3.694, 10.775], [7.076, 9.082, 15.809], [5.266, 9.9, 13.125], [6.706, 4.495, 15.906], [0.552, 6.268, 14.915], [1.573, 5.078, 13.874]]}, "structure_after_r2SCAN": {"cell_angstrom": [10.5, 10.5, 29.0], "elements": "O Si O Si O O Si Si O Si O Si O O O O Si O O O O Si Si O O O Si O O O O O Si O O O O Si O O O O Si O O Si Si Si O O O Si O O Si O O O O O O Si Si O O O O O Si Si Si Si O O O O O Hf O Hf O Hf O O O O Hf O O O Hf O O O Hf Hf O O O O O Hf O O O Hf O O O O O Hf Hf Hf Hf Hf Hf O O Hf O O O O Hf Hf O Hf O O Hf O Hf O O O O Hf Hf Hf O O O O Ti O O O O O O Ti O O Ge O Ge O O Ge O Ge O O Ge O O Ge", "tags": "110001111000001110101000011001101010100010010100000011001001111111111100121211121111221212211211111221221222122112122122212212122222111122121211111111111111111111111111", "positions_angstrom": [[1.036, 5.036, 17.646], [6.69, 2.441, 11.095], [5.775, 4.204, 5.489], [0.482, 7.724, 6.133], [7.397, 4.171, 7.499], [1.953, 8.835, 10.696], [5.571, 0.045, 10.456], [2.429, 3.48, 11.291], [6.494, 3.655, 12.127], [7.151, 4.893, 6.052], [1.87, 5.605, 8.368], [2.647, 4.184, 8.378], [4.549, 8.046, 6.391], [10.038, 4.964, 7.364], [6.903, 2.833, 9.556], [5.858, 5.815, 10.881], [5.766, 7.011, 9.839], [0.224, 9.252, 5.588], [7.213, 7.836, 9.851], [6.677, 8.81, 7.503], [5.384, 1.502, 11.141], [1.114, 0.074, 6.041], [10.056, 5.0, 5.733], [2.691, 8.866, 8.294], [0.391, 0.531, 7.409], [2.587, 1.94, 11.776], [2.648, 0.751, 12.838], [0.072, 7.45, 7.708], [1.223, 1.496, 5.26], [10.216, 5.836, 9.916], [10.32, 8.142, 12.217], [8.544, 4.627, 5.228], [3.281, 8.906, 9.774], [0.797, 4.043, 5.252], [3.712, 10.108, 12.463], [3.434, 2.932, 5.544], [6.787, 10.423, 9.41], [5.918, 7.465, 7.022], [4.088, 4.281, 7.643], [10.306, 6.548, 5.25], [3.347, 6.074, 14.676], [8.363, 1.619, 7.594], [0.286, 5.98, 8.389], [9.07, 3.606, 10.978], [2.669, 10.062, 6.094], [6.64, 5.254, 12.162], [9.507, 0.617, 8.216], [7.537, 9.067, 8.849], [5.611, 6.534, 8.314], [2.092, 7.518, 6.081], [8.942, 9.605, 8.321], [4.738, 3.371, 6.447], [7.9, 1.46, 11.542], [9.83, 1.231, 9.718], [7.131, 2.637, 7.984], [1.788, 3.089, 7.506], [0.129, 5.316, 12.637], [5.706, 2.26, 7.217], [6.842, 6.506, 6.085], [4.371, 3.933, 15.698], [4.131, 10.275, 9.798], [9.384, 1.986, 11.091], [8.273, 5.008, 15.962], [5.896, 5.747, 13.53], [3.181, 3.755, 9.882], [2.706, 4.511, 12.531], [6.076, 9.509, 11.62], [4.366, 7.77, 10.182], [1.324, 8.693, 12.168], [10.245, 4.721, 11.123], [1.808, 2.898, 5.869], [3.081, 8.616, 6.728], [1.31, 10.232, 12.853], [2.131, 8.883, 23.756], [2.715, 8.935, 15.602], [5.631, 8.881, 23.752], [7.144, 7.694, 18.912], [0.352, 1.012, 19.562], [8.983, 5.924, 17.16], [3.882, 2.484, 23.318], [1.777, 2.718, 19.94], [3.398, 1.685, 19.568], [6.338, 10.138, 17.892], [9.273, 3.748, 15.823], [3.884, 3.953, 21.927], [7.384, 3.952, 21.936], [5.671, 3.474, 17.517], [2.14, 6.44, 23.701], [2.157, 5.352, 20.124], [0.381, 3.956, 21.94], [7.381, 2.479, 23.323], [0.546, 1.125, 15.394], [5.735, 10.06, 20.142], [9.131, 6.439, 23.708], [3.921, 6.046, 19.515], [9.61, 2.0, 16.705], [4.314, 7.884, 18.801], [9.323, 5.117, 20.095], [5.449, 2.168, 19.233], [2.135, 3.632, 23.748], [7.386, 1.227, 21.737], [3.066, 2.42, 15.812], [3.89, 6.481, 21.742], [0.374, 1.23, 21.742], [0.067, 0.23, 17.718], [5.634, 5.07, 22.224], [0.379, 9.202, 21.942], [7.384, 6.48, 21.746], [8.478, 1.056, 15.188], [3.88, 9.201, 21.936], [9.13, 3.631, 23.756], [6.682, 0.509, 16.026], [0.565, 4.336, 19.415], [3.883, 7.732, 23.329], [0.898, 9.474, 16.324], [0.381, 7.735, 23.336], [9.132, 5.072, 22.232], [2.17, 0.125, 19.992], [5.633, 1.188, 23.688], [7.382, 7.732, 23.332], [3.88, 1.226, 21.736], [9.001, 0.308, 20.028], [7.384, 9.199, 21.938], [5.633, 6.437, 23.702], [9.927, 0.416, 13.954], [0.38, 2.484, 23.326], [5.595, 6.741, 15.996], [5.632, 10.315, 22.219], [0.384, 6.482, 21.75], [9.13, 8.883, 23.76], [2.13, 10.319, 22.225], [5.629, 3.629, 23.749], [7.545, 5.863, 19.516], [5.164, 1.76, 16.425], [7.214, 4.327, 18.396], [10.121, 2.672, 18.596], [2.13, 1.192, 23.693], [9.13, 10.319, 22.226], [7.106, 0.948, 19.414], [2.135, 5.072, 22.226], [5.678, 5.469, 20.19], [9.128, 1.188, 23.699], [0.561, 7.807, 17.279], [8.295, 6.218, 14.815], [9.143, 6.996, 13.17], [5.981, 0.47, 14.148], [2.272, 7.71, 13.032], [1.722, 3.668, 14.964], [10.215, 9.135, 14.836], [3.044, 1.212, 14.304], [4.19, 4.578, 18.229], [6.806, 7.631, 14.863], [5.0, 8.307, 13.996], [10.23, 1.64, 12.406], [0.219, 6.22, 16.687], [7.735, 1.669, 17.567], [3.305, 7.824, 14.428], [2.771, 1.696, 17.657], [8.168, 5.819, 12.116], [5.067, 5.362, 15.056], [7.825, 8.156, 13.325], [5.797, 8.767, 18.873], [0.924, 3.674, 10.774], [7.147, 9.018, 15.787], [5.298, 9.834, 13.114], [6.746, 4.44, 15.882], [0.605, 6.204, 14.937], [1.591, 5.026, 13.884]]}, "run_times": ["melt and quench of 2 cells with the learned potential PET-MAD, 64 runs (168 atoms): 2,478 to 6,967 s each on 4 vCPUs (AMD EPYC, Intel Xeon).", "r²SCAN relaxation, 127 runs (168 atoms): 91 to 1,007 s each on 16 vCPUs (AMD EPYC, Intel Xeon).", "HSE06 single point, 4 runs (168 atoms): 656 to 1,028 s each on 16 vCPUs (AMD EPYC, Intel Xeon)."]}